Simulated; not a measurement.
{"formula": "CaLaPt4Sn2", "space_group": "P-6m2", "property": "optical response and colour of a metal", "method": {"name": "r²SCAN", "program": "dft", "known_error": "In our tests on 21 metals, its reflectance near 633 nm missed the measured one by 4 percentage points in the median, but by 19 to 28 in copper, TiN and AuAl₂, and in an earlier test by 38 in VN."}, "notes": ["The spectrum is that of independent particles, without local fields or spin–orbit coupling. The free electrons' damping isn't calculated, but taken as 0.1 eV. The transitions between bands are smeared by 0.1 eV, and their lifetimes, which would smooth peaks and dips, are left out.", "A reflectance is a flat surface's at normal incidence, and the colour is that of its mirror reflection in daylight. They and ε are means over polarisations. The film is free-standing and has that mean ε, and the sunlight is AM1.5G. The sphere is far smaller than the wavelength, and a value for a range is a mean over photon energy.", "r²SCAN misplaces the f levels of La, so the transitions from or to them are unreliable.", "The lowest plasmon is taken as the first energy at which ε₁ rises through zero with an ε₂ under 2, or under 5 if that zero is sharp. The strongest peak of energy loss can lie far higher. Over 8 eV ε₁ often grazes zero, so the plasmon can be many eV wide, and another zero could have counted. Its energy hasn't been tested against measurement."], "values": {"unscreened_plasma_energy_of_free_electrons_eV": 5.12, "least_unscreened_plasma_energy_over_polarisations_eV": 4.09, "polarisation_of_plasmon_and_onset": "across c", "lowest_plasmon_eV": 12.7, "interband_onset_eV": null, "reflectance_percent": {"450 nm": 40, "550 nm": 45, "633 nm": 51, "650 nm": 53}, "permittivity_at_633_nm": {"ε1": -3.3, "ε2": 9.6}, "interband_ε2": {"0.5 eV": 72, "0.75 eV": 34, "1 eV": 26, "1.25 eV": 16, "1.5 eV": 11, "2 eV": 9.4, "3 eV": 9.2, "5 eV": 7.1}, "plasmonic_quality_−ε1/ε2_at_633_nm": 0.35, "colour_CIELAB": {"L*": 73, "a*": 4, "b*": 7, "C*": 8}, "sunlight_absorbed_by_an_opaque_piece_percent": 39, "daylight_through_a_10_nm_film_percent": 42, "width_of_hyperbolic_range_eV": 0.0, "absorption_of_a_small_sphere_in_water_um2_per_um3": {"400 to 700 nm": 24, "700 to 1350 nm": 6.5}, "mean_interband_ε2_from_800_to_2500_nm": 28}, "structure": {"cell": {"a": 4.573, "c": 9.397}, "sites": [["Ca", "1a", 0, 0, 0], ["La", "1d", "1/3", "2/3", 0.5], ["Pt", "2g", 0, 0, 0.3252], ["Pt", "2h", "1/3", "2/3", 0.1654], ["Sn", "2i", "2/3", "1/3", 0.2367]], "relaxed_in": "r²SCAN", "starting_structure": "a calculated one from the Open Quantum Materials Database"}, "ground_state": {"method": "r²SCAN", "program": "dft", "energy_above_hull_meV_per_atom": 87, "magnetic_order": "none"}, "notes_on_the_results": {"notes": ["The free electrons' plasma energy is 5.12 eV (5.6 across c and 4.1 along c). The plasmon is given for light polarised across c, where the crystal conducts best. That polarisation's ε₁ first rises through zero at 2.45 eV, but with an ε₂ of 9.4 that is too damped to count as a plasmon. The lowest zero that is sharp, or has little loss, is the plasmon at 12.70 eV.", "For light polarised across c, the ε₂ of the transitions between bands is already over 1 at 0.3 eV, the lowest energy that is looked at, so no onset is given. A clear window, in which it stays under 1 just above the plasmon, is looked for only where the plasmon lies under 5 eV.", "At 633 nm, by axis, ε is −5.3 + 9.3i across c and 0.58 + 10i along c. Depending on the polarisation, it reflects 56% across c and 42% along c, a contrast of 14 points.", "The absorption of a small sphere of it in water has no strong, clear peak between 0.5 and 5 eV, but rises to 52 μm² per μm³ by 5 eV. The sphere's plasmon needs ε₁ near −3.5 and a small ε₂.", "From 5.64 eV to 7.16 eV, ε₁ is negative for one polarisation and positive for another, and that is the widest of several such stretches. But to count as hyperbolic it has to be larger in size than ε₂ in both, and no such range is 0.05 eV wide. Within that stretch it comes nearest at 6.68 eV, where ε is −1.9 + 5.5i across c and 1.8 + 6.0i along c."]}, "run_times": {"this_property": ["r²SCAN single point with independent-particle optics (8 atoms, 500 k-points, 148 bands, k·p interpolation between the k-points): 2.0 min on 4 vCPUs (AMD EPYC)."]}}